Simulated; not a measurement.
{"formula": "C14H16O3S", "space_group": "P-1", "property": "orbital make-up of the electronic states", "method": {"name": "r²SCAN+rVV10, with Löwdin's projections of the states", "program": "our DFT code", "known_error": "In our tests on 61 crystals, our DFT code and VASP agreed within 0.05 eV on a centre and 1 point on a share nine times in ten, but another choice of orbitals often changes a share by 10 to 60% of itself, and typically moves a centre by 0.1 eV, or by 0.3 for an early metal's d and 0.7 for a metal's p."}, "notes": ["Our DFT code projects the states on free atoms' orbitals, made orthogonal by Löwdin's method, and our own script averages over energy, so counts and shares are approximate.", "A shell's centre is the mean energy of the middle 80% of its filled states, over all its element's atoms, and its marks are the means around their 10% and 90% points. Its count includes its share of the bonds, so a formally empty shell has one too.", "Energies are from the valence-band top, and states are counted down to −12 eV. A shell may have gaps between its marks, so its centre is a mean and needn't be a level. Weight in a distant band can pull a mark far out, and the centre too.", "The shares of the highest filled and the lowest empty state are means over any states that are degenerate with them. Those within 0.3 eV can differ, since a flatter band nearby can outweigh that state.", "The rest of the states lies in shells that aren't named, such as most elements' outer s, or in no orbital, as between the atoms.", "The remaining notes are on the crystal's structure and ground state.", "In a crystal of molecules, the gap in r²SCAN+rVV10 was typically 35 to 45% narrower than by G₀W₀ in our tests."], "caution": "Some of these results are doubtful; see the notes after them.", "values": {"filled_shells": {"C 2p": {"electrons_per_atom": 2.8, "centre_eV": -5.05, "lower_mark_eV": -9.1, "upper_mark_eV": -1.5}, "H 1s": {"electrons_per_atom": 0.7, "centre_eV": -5.51, "lower_mark_eV": -10.3, "upper_mark_eV": -2.8}, "O 2p": {"electrons_per_atom": 4.5, "centre_eV": -5.18, "lower_mark_eV": -9.5, "upper_mark_eV": -2.2}, "S 3p": {"electrons_per_atom": 4.0, "centre_eV": -2.51, "lower_mark_eV": -6.5, "upper_mark_eV": -0.1}}, "shares_within_0.3_eV_of_the_valence_band_top_percent": {"C 2p": 55, "S 3p": 35, "O 2p": 5, "H 1s": 3, "the rest": 3}, "shares_within_0.3_eV_of_the_conduction_band_bottom_percent": {"C 2p": 82, "O 2p": 7, "H 1s": 3, "S 3p": 1, "the rest": 7}, "shares_of_the_highest_filled_state_percent": {"C 2p": 45, "S 3p": 44, "O 2p": 6, "H 1s": 3, "the rest": 2}, "shares_of_the_lowest_empty_state_percent": {"C 2p": 88, "H 1s": 3, "O 2p": 2, "the rest": 7}}, "structure": {"cell": {"a": 5.061, "b": 7.713, "c": 16.481, "alpha": 97.39, "beta": 93.52, "gamma": 89.81}, "sites": [["C", "2i", 0.0346, 0.0754, 0.1427], ["C", "2i", 0.0351, 0.8732, 0.7794], ["C", "2i", 0.1199, 0.3062, 0.0528], ["C", "2i", 0.1712, 0.5503, 0.7098], ["C", "2i", 0.2247, 0.1507, 0.0922], ["C", "2i", 0.2416, 0.9901, 0.7642], ["C", "2i", 0.1933, 0.7146, 0.4957], ["C", "2i", 0.2798, 0.1072, 0.8361], ["C", "2i", 0.2443, 0.8467, 0.3645], ["C", "2i", 0.3977, 0.0048, 0.6988], ["C", "2i", 0.3657, 0.7276, 0.4242], ["C", "2i", 0.3817, 0.7471, 0.2207], ["C", "2i", 0.4121, 0.8635, 0.2938], ["C", "2i", 0.4656, 0.2405, 0.8458], ["H", "2i", 0.0475, 0.7984, 0.3415], ["H", "2i", 0.0039, 0.651, 0.4752], ["H", "2i", 0.1268, 0.4463, 0.6597], ["H", "2i", 0.1912, 0.578, 0.9818], ["H", "2i", 0.1489, 0.8444, 0.5267], ["H", "2i", 0.1966, 0.4948, 0.7673], ["H", "2i", 0.2149, 0.9769, 0.398], ["H", "2i", 0.2809, 0.0526, 0.0422], ["H", "2i", 0.2333, 0.6444, 0.2158], ["H", "2i", 0.353, 0.6163, 0.6989], ["H", "2i", 0.3733, 0.9135, 0.643], ["H", "2i", 0.2896, 0.6396, 0.541], ["H", "2i", 0.4059, 0.1936, 0.1284], ["H", "2i", 0.4377, 0.2218, 0.553], ["H", "2i", 0.3971, 0.5973, 0.3911], ["H", "2i", 0.4913, 0.3302, 0.9019], ["O", "2i", 0.1106, 0.0674, 0.8932], ["O", "2i", 0.1389, 0.6823, 0.9535], ["O", "2i", 0.2709, 0.4099, 0.0288], ["S", "2i", 0.1041, 0.2985, 0.2887]], "relaxed_in": "r²SCAN+rVV10", "starting_structure": "a measured one from the Crystallography Open Database"}, "ground_state": {"method": "r²SCAN+rVV10", "program": "our DFT code", "energy_above_hull_meV_per_atom": 148, "magnetic_order": "none"}, "notes_on_the_results": {"notes": ["What a shell has below the lowest energy that is counted, as in the 2s bands of N, O and F, is left out, so its count can be short. That limit may run through a band here, so the marks and centres of H 1s may depend on it.", "The remaining notes are on the crystal's structure and ground state.", "Its volume ends 9% smaller than in the measured structure from which it began. The calculation leaves out thermal and zero-point expansion."]}, "run_times": {"this_property": ["Our DFT code, r²SCAN+rVV10 single point with density of states (68 atoms, 60 k-points, 352-point k-mesh for the density of states): 2.0 min on 16 vCPUs (AMD EPYC)."]}}